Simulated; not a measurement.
{"formula": "Ag2MnF8", "space_group": "C2/m", "property": "lattice thermal conductivity", "of": {"temperature_K": 300}, "method": {"name": "harmonic phonons by finite displacements in r²SCAN+U", "program": "Our DFT code for the forces and phonopy 4.13 for the interpolation, with our own scripts for the force constants and sums", "known_error": "In our tests of r²SCAN, 11 of 136 crystals with a measured structure had an imaginary mode, and in 7 crystals whose lowest mode was at 20i to 73i cm⁻¹, VASP's lay within 9 cm⁻¹ of it."}, "notes": ["Wavevectors q are in the reciprocal axes of the conventional cell.", "The remaining notes are on the crystal's structure and ground state.", "r²SCAN+U can choose the wrong magnetic order, or give one to a crystal that really has none."], "caution": "The crystal's structure or ground state is in some doubt; see the notes after the results.", "values": {"conductivity_W_per_m_K": null}, "structure": {"cell": {"a": 8.875, "b": 7.045, "c": 4.638, "beta": 94.54}, "sites": [["Ag", "4i", 0.359, 0, 0.7399], ["Mn", "2a", 0, 0, 0], ["F", "4i", 0.1242, 0, 0.7036], ["F", "4i", 0.412, 0, 0.2536], ["F", "8j", 0.1194, 0.1798, 0.1784]], "relaxed_in": "r²SCAN+U (U = 1.7 eV on Mn)", "starting_structure": "a calculated one from the Alexandria database"}, "ground_state": {"method": "r²SCAN+U", "program": "our DFT code", "energy_above_hull_meV_per_atom": 39, "magnetic_order": "antiferromagnetic"}, "notes_on_the_results": {"notes": ["No conductivity was calculated, since the Boltzmann equation needs every phonon to be real.", "There are imaginary modes at 2 of the 6 wavevectors that were calculated. The lowest calculated mode is 70i cm⁻¹ at q = (1/2, 1/2, 1/2). It has 83% of its kinetic energy on F and 15% on Mn. F moves furthest. So the crystal would distort at 0 K, unless zero-point motion prevents it. Heat can make such a structure stable, which harmonic phonons can't show.", "The remaining notes are on the crystal's structure and ground state.", "The crystal has moments on Ag, which has no U, and in our tests on such compounds the gap in r²SCAN+U was typically a third of HSE06's."]}, "run_times": {"this_property": ["Our DFT code, r²SCAN+U single point, 92 runs (spin-polarised): from 28 s (22 atoms, 6×6×6 k-mesh) to 2.8 min (44 atoms, 108 k-points) on 16 vCPUs (AMD EPYC), summing to 2.1 h.", "Our DFT code, PBEsol+U single point, 4 runs (22 atoms, spin-polarised): from 9 s (24 k-points, light settings) to 15 s (32 k-points) on 4 vCPUs (AMD EPYC), summing to 48 s.", "Our DFT code, PBEsol+U single point (22 atoms, 144 k-points, spin-polarised): 14 s on 16 vCPUs (AMD EPYC).", "Our DFT code, PBEsol+U search for the lowest filling of the orbitals, 2 runs (22 atoms, 2×2×2 k-mesh, spin-polarised, light settings): 7 to 9 s each on 4 vCPUs (AMD EPYC).", "Our DFT code, PBEsol+U relaxation (22 atoms, 32 k-points, spin-polarised, 8 steps): 14 s on 16 vCPUs (AMD EPYC).", "Our DFT code, PBEsol+U single point with band energies, 3 runs (22 atoms, 144 k-points, spin-polarised): from 20 s (bands at 51 k-points) to 27 s (bands at 77 k-points) on 16 vCPUs (AMD EPYC), summing to 70 s.", "Our DFT code, PBEsol+U DFPT permittivity and Born charges with their ground state (22 atoms, 100 k-points, further k-points of its own for the field's response, spin-polarised): 86 s on 16 vCPUs (AMD EPYC).", "phonopy, phonon spectrum and thermal properties from given force constants (11 atoms): 3 s on 4 vCPUs (AMD EPYC).", "phonopy, phonon density of states from given force constants (11 atoms): 2 s on 4 vCPUs (AMD EPYC).", "Together these used 34 vCPU-hours."]}}